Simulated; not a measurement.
{"formula": "CuFe2(P2O7)2", "space_group": "P2_1/c", "property": "band gap", "method": {"name": "HSE06, without phonons or spin–orbit coupling", "program": "dft", "known_error": "In our tests on 44 magnetic insulators of 3d metals, HSE06 missed the measured gap, mostly an edge of absorption, by 0.7 eV on average, and was usually too wide."}, "notes": ["The least direct gap is taken within one spin.", "Excitations within a partly filled d shell can absorb light far below this gap.", "Coordinates of k are in the reciprocal axes of the conventional cell.", "The remaining notes are on the crystal's structure and ground state.", "r²SCAN+U can choose the wrong magnetic order, or give one to a crystal that really has none."], "caution": "The crystal's structure or ground state is in some doubt; see the notes after the results.", "structure": {"cell": {"a": 6.61, "b": 5.182, "c": 16.807, "beta": 111.15}, "sites": [["Cu", "2a", 0, 0, 0], ["Fe", "4e", 0.2168, 0.2455, 0.8801], ["P", "4e", 0.1143, 0.2485, 0.6678], ["P", "4e", 0.4507, 0.2237, 0.5949], ["O", "4e", 0.018, 0.5274, 0.8827], ["O", "4e", 0.0382, 0.5061, 0.6185], ["O", "4e", 0.1267, 0.223, 0.2579], ["O", "4e", 0.2588, 0.1989, 0.013], ["O", "4e", 0.3576, 0.2183, 0.6707], ["O", "4e", 0.3698, 0.5815, 0.3808], ["O", "4e", 0.4787, 0.0495, 0.4128]], "relaxed_in": "r²SCAN+U (U = 2.5 eV on Fe)", "starting_structure": "a measured one from the Crystallography Open Database"}, "values": {"band_gap_eV": 3.86, "gap_type": "indirect, but nearly direct", "valence_top_at": "Γ", "conduction_bottom_at": "zone-boundary point k = (0.5, 0, 0)", "least_direct_gap_eV": 3.88, "least_direct_gap_at": "Γ", "sizes_of_the_largest_moments_within_atomic_spheres_μB": {"Fe": 4.07, "Cu": 0.76}}, "ground_state": {"method": "r²SCAN+U", "program": "dft", "energy_above_hull_meV_per_atom": 0, "band_gap_eV": 1.92, "magnetic_order": "ferrimagnetic", "kind_of_order_is_decided_in_this_method": false}, "notes_on_the_results": {"notes": ["Both edges belong to the minority spin.", "The remaining notes are on the crystal's structure and ground state.", "The magnetic order is undecided, since the lowest states are too close to rank with confidence."]}, "run_times": {"this_property": ["HSE06 single point with band energies (42 atoms, 12 k-points, bands at 2 k-points, spin-polarised): 92 s on 16 vCPUs (AMD EPYC)."]}}